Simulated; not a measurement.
{"fragment": "SiI2CH3", "formula": "SiCH3I2", "face": "hexagonal MoSi₂(10-11)", "about": "Part of a network of reactions for the thermal atomic layer deposition of MoSi2 on itself. The slab was cut from the crystal at rev-vdW-DF2's lattice (a = 4.612, c = 6.600 Å), and is 6.8 Å thick, with its lowest 45% of atoms held and Si outermost. In rev-vdW-DF2 it had the lowest surface energy, by only 0.7%, of 24 endings of 6 low-index faces that aren't polar, each in its smallest cell, at chemical potentials midway between those of the film's equilibria with its two neighbouring solids. In rev-vdW-DF2's tests of this slab with Cl, CO and an adatom, a finer k-mesh than the energies' moved an energy of adsorption by up to 0.02 eV (1.5%), a wider cell (where the site was the same) by 0.02 eV (1.3%), and more held layers by 0.03 eV (2.0%), where the percentages are of those energies' mean size. The solid MoSi2 of a cycle's reactions is the usual form, against which this one's static energy is +0.028 eV an atom in rev-vdW-DF2. The film is taken to be this form of the crystal, though it may grow in another, or be amorphous.", "method": "Plane-wave PAW DFT. rev-vdW-DF2 made the structures and vibrations, from starts that learned potentials proposed, and r²SCAN+rVV10, optB88-vdW and RPBE are single points on those structures. optB88-vdW is close kin to rev-vdW-DF2, so their agreement shows little, and RPBE has no dispersion, so it binds large fragments too weakly. A star marks what is adsorbed. Each fragment is alone in its cell on a clean face, where a film that grows is crowded and rough. Energies are electronic, with no zero-point energy unless they say so. The slab is Mo18Si42, with its lowest 27 atoms held, in a cell of 1.07 nm² by 25 Å, with a dipole correction. Its k-mesh is 2×2 shifted for structures and 3×3 for energies, which are extrapolated from a Gaussian smearing of 0.2 eV. Each energy had a search for lower electronic states. rev-vdW-DF2's also tested for a magnet, and the other methods have spin only where it found one. Free molecules and solids were relaxed in rev-vdW-DF2 too, in cells and meshes of their own, and each method has one cutoff for them and the slab. Atoms count as bonded within 1.22 times the sum of their covalent radii plus 0.1 Å, and hollows of different stacking aren't told apart. Wavenumbers are with the slab held still, so by the reduced mass the stretch of a bond to one of its atoms is too low, by up to about half where that atom is much the lighter.", "search": "The learned potential PET-MAD relaxed 112 starts, which were made by docking it at random sites. It then tried 64 changes to the lowest. Another learned potential relaxed 144 more starts. DFT relaxed 5 of the proposed structures.", "known_errors": ["Against 9 binding energies of H, O and small molecules on Ru, Rh and Ir, derived from measurements, the mean absolute error was 0.33 eV (29% of the mean size) in rev-vdW-DF2, 0.49 (43%) in r²SCAN+rVV10, 0.33 (29%) in optB88-vdW and 0.29 (25%) in RPBE. In rev-vdW-DF2, all of them were too strong. RPBE's error is mostly that of NH₃ and two alkanes, which it binds too weakly or not at all. In rev-vdW-DF2, 7 differences between them of over 0.2 eV (0.61 on average) were 25% off, and 100% had the right sign. So rev-vdW-DF2 missed our pass mark (0.2 eV and 25%, with differences under 50% off and 85% right in sign). Trends between faces are barely tested. No measured case had a halogen, a precursor or a large ligand, or was on Mo or a compound.", "A random 75 early fragments were searched again, about three times as hard and from another seed. In rev-vdW-DF2 that found a state over 0.1 eV lower (3% of a mean formation energy) in 6 of them, by at most 0.8 eV. The larger ones among them had had about 50 to 65 starts on PET-MAD, where later ones have 112."], "first_starts_that_became_something_else_on_PET-MAD": {"SiICH3* + I*": 28, "SiCH3* + 2 I*": 8}, "formation_energy_eV": {"reaction": "CH4(g) + SiH4(g) + 2 HI(g) → SiI2CH3* + 3.5 H2(g)", "rev-vdW-DF2": -2.42, "r²SCAN+rVV10": -2.55, "optB88-vdW": -2.47, "RPBE": -0.91, "range": "1.64 eV, 79% of their mean size (0.13 eV without RPBE)", "signs": "agree"}, "in_rev-vdW-DF2": {"bonded": "Si to 1 Si; I to 1 Mo and 1 Si", "bonds_to_the_slab_Å": {"Si5–Si(s)": [2.35], "I7–Si(s)": [2.9], "I7–Mo(s)": [2.94]}, "own_bonds_Å": {"C1–H2": 1.1, "C1–H3": 1.1, "C1–H4": 1.1, "C1–Si5": 1.88, "Si5–I6": 2.49, "Si5–I7": 2.68}, "bader_charge_e": -0.21, "bader_charges_e": {"C1": -0.74, "H2": 0.04, "H3": 0.03, "H4": 0.04, "Si5": 1.23, "I6": -0.48, "I7": -0.33}, "work_function_eV": {"clean": 5.07, "with_it": 4.54}, "d_band_centre_of_the_bonded_atoms_when_clean_eV": -0.1, "largest_move_of_a_slab_atom_Å": 1.09, "wavenumbers_cm-1": "24 34 55 63 81 90 119 147 177 203 260 347 678 748 764 1219 1380 1382 2932 3011 3031", "poses_and_their_eV_above_it_on_the_structures_mesh": [["Si to 1 Si; I to 1 Mo and 1 Si", 0.0], ["Si to 1 Si; I to 1 Mo and 1 Si", 0.02], ["Si to 1 Si", 0.22], ["Si to 1 Si", 0.24]], "structure_Å": "C1 0.00 0.00 2.76; H2 0.13 -1.08 2.94; H3 0.90 0.39 2.27; H4 -0.13 0.50 3.73; Si5 -1.53 0.24 1.71; I6 -3.44 -0.40 3.18; I7 -1.76 2.91 1.55; Si(s) -1.91 -0.36 -0.53; Mo(s) -1.11 3.79 -1.18; Si(s) -4.24 2.15 0.26"}, "notes_on_the_results": {"doubts": ["It moves an atom of the slab by 1.09 Å, so it doesn't simply lie on the face as that was cut."]}, "run_times": ["a search for a fragment's poses with the learned potential PET-MAD (67 atoms): 299 s on 16 vCPUs (AMD EPYC).", "relaxations with a learned potential, and not DFT (67 atoms): 22 s on one shared H100.", "rev-vdW-DF2 relaxation of a slab, 6 runs (60 to 67 atoms): 35 to 534 s each on 16 vCPUs (AMD EPYC, Intel Xeon).", "rev-vdW-DF2 single point on a slab, with a search for lower electronic states, 3 runs (60 to 67 atoms): 21 to 165 s each on 16 vCPUs (AMD EPYC, Intel Xeon).", "r²SCAN+rVV10 single point on a slab, with a search for lower electronic states, 2 runs (60 to 67 atoms): 94 to 132 s each on 16 vCPUs (Intel Xeon).", "optB88-vdW single point on a slab, with a search for lower electronic states, 2 runs (60 to 67 atoms): 34 to 38 s each on 16 vCPUs (AMD EPYC, Intel Xeon).", "RPBE single point on a slab, with a search for lower electronic states, 2 runs (60 to 67 atoms): 26 to 33 s each on 16 vCPUs (AMD EPYC, Intel Xeon).", "rev-vdW-DF2 force constants of an adsorbate by finite differences in the DFT code, 2 runs (67 atoms): 470 to 549 s each on 16 vCPUs (AMD EPYC, Intel Xeon)."]}